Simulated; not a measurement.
{"formula": "K4Zn2SnSi", "space_group": "Amm2", "property": "refractive index and optical absorption", "method": {"name": "r²SCAN by independent particles, moved to HSE06's gap, without excitons, local fields, phonons or spin–orbit coupling", "program": "dft", "known_error": "In our tests on 54 crystals with direct gaps over 1.2 eV, it missed the refractive index measured below the gap by 3% on average, while Abbe numbers were about a quarter too high, and absorption near the edge was often only half the measured."}, "structure": {"cell": {"a": 6.256, "b": 10.652, "c": 7.938}, "sites": [["K", "4d", 0, 0.1637, 0], ["K", "4e", 0.5, 0.1729, 0.2937], ["Zn", "4c", 0.2704, 0, 0.6671], ["Sn", "2a", 0, 0, 0.4205], ["Si", "2b", 0.5, 0, 0.9002]], "relaxed_in": "r²SCAN", "starting_structure": "a calculated one from the Open Quantum Materials Database"}, "values": {"refractive_index_at_long_wavelengths": 3.01, "electronic_permittivity": 9.05, "refractive_index_at_589_nm": 4.42, "refractive_index_at_589_nm_by_polarisation": {"along a": 5.11, "along b": 3.39, "along c": 4.62}, "birefringence_at_long_wavelengths": 0.585, "birefringence_at_589_nm": 1.712, "abbe_number": null, "onset_of_direct_absorption_at_1_per_μm_eV": 1.07, "onset_above_band_gap_eV": 0.38, "onset_of_direct_absorption_at_10_per_μm_eV": 1.9, "direct_absorption_at_589_nm_per_μm": 28, "efficiency_of_an_ideal_solar_cell_0.5_μm_thick_by_direct_absorption_percent": 16.8}, "ground_state": {"method": "r²SCAN", "program": "dft", "energy_above_hull_meV_per_atom": 0, "magnetic_order": "none"}, "notes_on_the_results": {"notes": ["Every transition is moved up by 0.24 eV, which makes the least direct gap 1.00 eV, as in HSE06. The band gap in HSE06 is 0.69 eV, and without phonons nothing is absorbed between the two.", "The transition across r²SCAN's least direct gap, at Γ, is weak: its Kane energy 2|p|²/m is 0.19 eV, as a mean over polarisations (0.00 along a, 0.58 along b and 0.00 along c). The first transition at that point whose mean Kane energy is 1 eV or more lies 0.81 eV higher.", "Some polarisation reaches 1 per μm at 1.00 eV, and at 1.53 eV all of them do, a spread of 0.53 eV. By axis, it is first reached at 1.53 eV along a, 1.00 eV along b and 1.24 eV along c.", "Up to 8 eV, the mean ε₂, smoothed by 0.1 eV, has peaks of 1.4 at 1.3 eV, 16 at 2.4 eV and 6.0 at 5.2 eV.", "Light of 589 nm lies above the direct gap, so the index there is the real part of a complex one, which we haven't tested and which can change fast with the wavelength. The mean index doesn't rise from 656 nm to 486, where it is 4.29 and 3.20, so it has no Abbe number.", "Sunlight (AM1.5G) offers 60.8 mA/cm² above the band gap of 0.69 eV, of which a film 500 nm thick on a mirror, with no reflection at its front, absorbs 44.4 by direct transitions. With only the radiative loss of a perfect absorber with that gap, a film's efficiency would be 16.8%. With so indirect a gap a real film also absorbs with a phonon's help, as silicon does, and could be far more efficient.", "The onsets share the error of HSE06's gap. In our tests on 27 semiconductors to which it gave under 1 eV, HSE06 missed the measured gap by 0.2 eV on average.", "The remaining notes are on the crystal's structure and ground state.", "At its size, the gap in r²SCAN is typically 20 to 40% too narrow, by our tests, and can be under half the real one."]}, "run_times": {"this_property": ["HSE06 single point with band energies (8 atoms, 64 k-points, bands at 4 k-points): 25 s on 16 vCPUs (Intel Xeon).", "r²SCAN single point with independent-particle optics (8 atoms, 144 k-points, 72-point k-mesh for the optics, 85 bands, k·p interpolation between the k-points): 86 s on 4 vCPUs (Intel Xeon).", "r²SCAN single point with independent-particle optics (8 atoms, 144 k-points, 1 k-point for the optics, 14 empty bands): 42 s on 4 vCPUs (Intel Xeon).", "Together these used 15 vCPU-minutes."]}}